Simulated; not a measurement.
{"property": "how strain changes a hop's barrier", "host": "rock-salt ZrN", "formula": "ZrN", "defect": "Ta on a site of Zr paired with a vacancy of Zr", "symbol": "Ta_Zr–v_Zr", "method": "Plane-wave PAW DFT, in a supercell of 128 sites with 4×4×4 k-points, Methfessel–Paxton smearing of 0.2 eV and the defect's own symmetry, at 0 K and without vibrations, dispersion or spin–orbit coupling. The starts are the lowest form and the highest saddle of the lowest path for long-range travel that a search with elastic bands had found in r²SCAN, without strain and with an older build. That path keeps the vacancy within 4.6 Å of the guest. PBEsol relaxed the atoms to 0.005 eV/Å without strain, and to 0.01 at each strain of the series. The saddle, to twice those forces, came from a minimum-mode search on 2×2×2 k-points that tested its curvature and order once but not its ends, and was mostly followed by relaxations across that mode and our own Newton steps along it. r²SCAN and RPBE each moved the atoms again, without strain. Each method has its own lattice and elastic constants, and its cutoff's middle is 510 eV in PBEsol, 570 eV in r²SCAN and 510 eV in RPBE. Each relaxed cell was searched for lower electronic states of that symmetry. A strained one starts from the unstrained structure and magnetic order, so another form may come lower under strain. Dipoles come from the stress less the perfect supercell's, averaged over the defect's own symmetry.", "known_error": "This kind missed its check against measurements. The main methods missed five measured migration volumes, all small and four of them in metals, by 93% of their mean size on average, and one in its sign. PBEsol came within 15% on average of ten activation volumes of diffusion in Cu, Ag, Au and Al, but those are mostly the vacancy's formation. Five interstitials' anisotropies at rest in bcc metals came within 4% on average, though four were measured only as one range. No compound or saddle's anisotropy was checked. The k-mesh suits the barrier and the migration volume, in which its error mostly cancels, but is coarse for each state's own relaxation volume and dipole. ", "definitions": "Strain and stress are positive in tension. The conventional cell's a lies along x and its b in the plane of x and y, and tensors are listed as xx, yy, zz, yz, xz and xy. The elastic dipole is minus the formation energy's slope in the strain, with the atoms' chemical potentials fixed. The relaxation volume is that energy's slope in the pressure, where 1 Å³ is 6.24 meV/GPa. It's the crystal's change of volume at a fixed number of sites. An atom's listed neighbours are only its nearest, and may leave out bonds that are over about a tenth longer. So these volumes and the series leave out the new site that a vacancy's atom may take elsewhere, which its formation volume and enthalpy would include. The barrier is the saddle's energy over the lowest form's, which needn't lie beside it, and leaves out the defect's formation. The migration dipole is the saddle's less the mean over the lowest form's orientations, and a positive migration volume means that pressure raises the barrier. Under biaxial strain the crystal is a film on the named plane with a free face, and under uniaxial stress a bar along the named direction with free sides, both by linear elasticity. Slopes are for the printed orientation under each equivalent plane or direction. The series takes at each sign the one that lowers the energy most, as if the defect could turn, and does so for the form and the saddle separately, so it gives the easiest copy of this hop, which needn't be enough for long-range travel. The barrier's slopes hold only while a strain splits the lowest form's orientations by less than kT.", "notes": ["Another form lay within 0.15 eV of the lowest, and could fall below it under strain.", "Another path's top lay within 0.15 eV of this saddle, and could come lower under strain.", "The series changes the barrier by more than the margin at which the search met another saddle on this path. No such rival was strained, so at the larger strains this needn't be the barrier to travel."], "host_crystal": {"space_group": "Fm-3m", "a_b_c_Å": {"PBEsol": [4.552, 4.552, 4.552], "r²SCAN": [4.586, 4.586, 4.586], "RPBE": [4.619, 4.619, 4.619]}, "volume_per_atom_Å3": {"PBEsol": 11.79, "r²SCAN": 12.06, "RPBE": 12.32}, "bulk_modulus_GPa": {"PBEsol": 269, "r²SCAN": 262, "RPBE": 237}, "elastic_constants_in_PBEsol_GPa": {"C11": 582, "C12": 112, "C44": 124}}, "lowest_form": {"structure_in_PBEsol": {"point_group_within_0.04_Å": "4mm", "in_words": "One Ta has 6 N at 2.19 to 2.22 Å, and lies on a site of Zr, which in the perfect crystal has 6 neighbours at a mean 2.28 Å. A site of Zr, which in the perfect crystal has 6 neighbours at a mean 2.28 Å, is empty, with 6 N at 2.35 to 2.42 Å from its middle.", "nearest_atoms_Å": ["Ta 0.00 0.00 -2.31", "N 0.00 0.00 -4.51", "N 0.00 0.00 -0.11", "N 2.22 0.00 -2.22", "N 0.00 -2.22 -2.22", "N 0.00 2.22 -2.22", "N -2.22 0.00 -2.22", "N -2.35 0.00 2.31", "N 0.00 2.35 2.31", "N 0.00 -2.35 2.31", "N 2.35 0.00 2.31", "N 0.00 0.00 4.67"]}, "Bader_charges_and_volumes_in_PBEsol": "Ta +1.92 e and 11.7 Å³; the perfect host's N -1.87 e and 12.0 Å³; the perfect host's Zr +1.87 e and 11.6 Å³", "elastic_dipole_eV": {"PBEsol": [-10.3, -10.3, -9.7, 0.0, 0.0, 0.0], "r²SCAN": [-10.6, -10.6, -10.1, 0.0, 0.0, 0.0], "RPBE": [-9.5, -9.5, -9.1, 0.0, 0.0, 0.0]}, "relaxation_volume_Å3": {"PBEsol": -6.0, "r²SCAN": -6.4, "RPBE": -6.3}}, "saddle": {"structure_in_PBEsol": {"point_group_within_0.04_Å": "mm2", "in_words": "One Ta lies between the sites, with 2 N at 1.95 Å and 2 N at 2.13 Å. A site of Zr, which in the perfect crystal has 6 neighbours at a mean 2.28 Å, is empty, with 1 N at 2.07 Å and 5 N at 2.30 to 2.48 Å from its middle. A second has the same distances.", "nearest_atoms_Å": ["Ta 0.00 0.00 0.33", "N 1.33 -1.33 -0.18", "N -1.33 1.33 -0.18", "N 1.02 1.02 1.90", "N -1.02 -1.02 1.90", "N 1.14 1.14 -2.46", "N -1.14 -1.14 -2.46", "N 3.49 1.12 -0.16", "N -1.12 -3.49 -0.16", "N 1.12 3.49 -0.16", "N -3.49 -1.12 -0.16"]}, "Bader_charges_and_volumes_in_PBEsol": "Ta +1.93 e and 13.2 Å³", "elastic_dipole_eV": {"PBEsol": [9.5, 9.5, -5.2, 0.0, 0.0, -9.6], "r²SCAN": [9.2, 9.2, -4.3, 0.0, 0.0, -9.0], "RPBE": [9.2, 9.2, -2.5, 0.0, 0.0, -8.7]}, "relaxation_volume_Å3": {"PBEsol": 2.7, "r²SCAN": 2.9, "RPBE": 3.6}}, "hop": {"largest_moves_between_its_ends": "Ta by (2.1, 2.1, 0.0) Å", "barrier_eV": {"PBEsol": 4.55, "r²SCAN": 4.27, "RPBE": 4.03}, "migration_dipole_eV": {"PBEsol": [19.6, 19.6, 4.9, 0.0, 0.0, -9.6], "r²SCAN": [19.6, 19.6, 6.1, 0.0, 0.0, -9.0], "RPBE": [18.6, 18.6, 6.9, 0.0, 0.0, -8.7]}, "migration_volume_Å3": {"PBEsol": 8.7, "r²SCAN": 9.2, "RPBE": 10.0}, "slopes_of_the_barrier": {"meV_per_%_of_biaxial_strain": {"(0 0 1)": {"PBEsol": -373, "r²SCAN": -366, "RPBE": -342}, "(0 1 0), (1 0 0)": {"PBEsol": -169, "r²SCAN": -174, "RPBE": -175}}, "meV_per_%_of_strain_under_uniaxial_stress": {"[1 0 0], [0 1 0]": {"PBEsol": -156, "r²SCAN": -151, "RPBE": -141}, "[0 0 1]": {"PBEsol": 15, "r²SCAN": 8, "RPBE": -3}}}, "classical_rates_with_an_assumed_prefactor_of_1e13_per_s": {"at_400_°C": {"log10_of_hops_per_s": {"PBEsol": -21.0, "r²SCAN": -19.0, "RPBE": -17.2}, "factor_at_1_GPa_of_pressure": {"PBEsol": 0.39, "r²SCAN": 0.37, "RPBE": 0.34}, "range_of_the_methods_in_decades": 3.9}}}, "agreement_of_the_methods": "Each of the defect's volumes and slopes has 3 methods. Of the 7 that aren't close to zero, they differ on the sign of 1 (the uniaxial slope for the barrier on [0 0 1]), and their range is a median 10% of the largest size.", "series_in_PBEsol": {"hydrostatic_pressure": {"volume_change_%": [-1.5, 0.0, 1.5], "pressure_GPa": [4.17, 0.0, -3.89], "lowest_form": {"mean_distance_from_Ta_to_its_6_nearest_N_Å": [2.206, 2.215, 2.224], "mean_distance_from_an_empty_site_of_Zr_to_its_neighbours_Å": [2.344, 2.363, 2.382]}, "saddle": {"mean_distance_from_Ta_to_its_4_nearest_N_Å": [2.039, 2.041, 2.043], "mean_distance_from_an_empty_site_of_Zr_to_its_neighbours_Å": [2.322, 2.338, 2.355]}, "barrier_eV": [4.765, 4.546, 4.325]}, "biaxial_strain_on_(0 0 1)_unless_another_is_named": {"strain_%": [-2.0, -1.0, 0.0, 1.0, 2.0], "stress_GPa": [-14.84, -6.95, 0.0, 6.1, 11.43], "volume_change_per_unit_strain": 1.61, "lowest_form": {"plane": ["(0 0 1)", "(0 0 1)", null, "(0 1 0)", "(0 1 0)"], "mean_distance_from_Ta_to_its_6_nearest_N_Å": [2.19, 2.202, 2.215, 2.224, 2.232], "mean_distance_from_an_empty_site_of_Zr_to_its_neighbours_Å": [2.325, 2.344, 2.363, 2.384, 2.406]}, "saddle": {"plane": ["(0 1 0)", "(0 1 0)", null, "(0 0 1)", "(0 0 1)"], "mean_distance_from_Ta_to_its_4_nearest_N_Å": [2.05, 2.044, 2.041, 2.049, 2.055], "mean_distance_from_an_empty_site_of_Zr_to_its_neighbours_Å": [2.303, 2.321, 2.338, 2.356, 2.375]}, "barrier_eV": [4.785, 4.695, 4.546, 4.176, 3.811]}, "uniaxial_stress_along_[1 0 0]_unless_another_is_named": {"strain_%": [-1.0, 0.0, 1.0], "stress_GPa": [-5.77, 0.0, 5.15], "volume_change_per_unit_strain": 0.68, "lowest_form": {"direction": ["[1 0 0]", null, "[0 0 1]"], "mean_distance_from_Ta_to_its_6_nearest_N_Å": [2.21, 2.215, 2.217], "mean_distance_from_an_empty_site_of_Zr_to_its_neighbours_Å": [2.355, 2.363, 2.373]}, "saddle": {"direction": ["[0 0 1]", null, "[1 0 0]"], "mean_distance_from_Ta_to_its_4_nearest_N_Å": [2.047, 2.041, 2.045], "mean_distance_from_an_empty_site_of_Zr_to_its_neighbours_Å": [2.331, 2.338, 2.346]}, "barrier_eV": [4.516, 4.546, 4.388]}}, "run_times": ["PBEsol relaxation and search for lower states of the perfect supercell, in the DFT code (128 atoms): 78 s on 32 vCPUs (AMD EPYC).", "PBEsol relaxation and search for lower states, in the DFT code (127 atoms): 352 s on 32 vCPUs (AMD EPYC).", "PBEsol relaxations and searches for lower states under strain of the perfect supercell, in the DFT code, 5 runs (128 atoms): 150 to 630 s each on 32 vCPUs (AMD EPYC, Intel Xeon).", "PBEsol relaxations and searches for lower states under strain, in the DFT code, 3 runs (127 atoms): 1,537 to 2,925 s each on 32 vCPUs (Intel Xeon).", "PBEsol saddle search, in the DFT code (127 atoms): 1,228 s on 32 vCPUs (Intel Xeon).", "PBEsol saddle search and search for lower states, in the DFT code (127 atoms): 743 s on 32 vCPUs (AMD EPYC).", "PBEsol saddle searches and searches for lower states under strain, in the DFT code, 3 runs (127 atoms): 1,097 to 2,417 s each on 32 vCPUs (AMD EPYC).", "r²SCAN relaxation and search for lower states of the perfect supercell, in the DFT code (128 atoms): 92 s on 32 vCPUs (AMD EPYC).", "r²SCAN relaxation and search for lower states, in the DFT code (127 atoms): 767 s on 32 vCPUs (Intel Xeon).", "r²SCAN saddle search and search for lower states, in the DFT code (127 atoms): 1,608 s on 32 vCPUs (Intel Xeon).", "RPBE relaxation and search for lower states of the perfect supercell, in the DFT code (128 atoms): 78 s on 32 vCPUs (Intel Xeon).", "RPBE relaxation and search for lower states, in the DFT code (127 atoms): 998 s on 32 vCPUs (Intel Xeon).", "RPBE saddle search and search for lower states, in the DFT code (127 atoms): 1,140 s on 32 vCPUs (Intel Xeon)."]}